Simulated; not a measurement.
{"material": "amorphous Si₀.₈Zr₀.₂O₂ on 4H-SiC", "family": "amorphous insulators on GaN and silicon carbide", "design": {"channel": "4H-SiC", "host": "Si", "guest": "Zr", "share": 0.2, "nitrogen": 0}, "what": "one cell of amorphous Si₀.₈Zr₀.₂O₂", "formula": "Zr7O70Si28", "method": "Quenched from the melt with the learned potential PET-MAD, which also gave the vibrations, and relaxed with its cell in r²SCAN (our DFT code). The gap with vibrations is from one snapshot, so its difference from the gap at rest is noisy. A gap is at Γ. It passes over one filled level for every 20 anions, and up to as many empty ones that are spread over fewer than ten atoms. The optical permittivity is from r²SCAN in VASP.", "check_against_measurements": {"summary": "Barriers for holes were compared with 18 photoemission values from three groups, mostly of simple oxides on GaN. A change of insulator within one group's values was 0.63 eV off, against 1.03 eV for predicting no change, but among the metal oxides alone it was hardly better than predicting no change. Barriers for electrons failed the same check (1.6 eV off, no better than no change), and oxynitrides, the interface's own dipole and the other properties are unchecked.", "properties": {"barrier for holes": {"bar": "missed, with an error in a change of 0.63 eV, where 0.5 was allowed and predicting no change gives 1.03", "least_change_taken_as_resolved": "0.65 eV"}}, "failed": {"barrier for electrons": "an error in a change of 1.63 eV, against a bar of 0.50 and 1.60 for predicting no change"}}, "known_limit": "Against 12 measured cases on GaN and SiC, ten of this method's conduction edges were within about 0.8 eV, as often high as low. MgO's was about 3 eV too low, and that of an oxide of Al and Ti 1.5 eV too high. So a change in the barrier for electrons between insulators was no better than predicting none.", "caveats": ["By our own rule, a cell is partly crystallised if its cations' strongest Bragg peak is over half a perfect crystal's. Glassy ones have 0.15 to 0.4 of it, and some lie between.", "The hybrid's gaps of these glasses can miss those of real films by about 2 eV either way. Silica's is 9.9 eV against a measured 8.9 (Afanas'ev and Stesmans, 2000), and MgO's barriers on GaN are 2.3 eV for holes and 0.1 for electrons, against a measured 1.2 and 2.8 (Supardan and colleagues, 2019)."], "quench_ps": 13.8, "partly_crystallised": false, "density_g_cm3": 2.665, "optical_permittivity_zz": 2.448, "gap_ev": {"r2scan": 5.248, "hse06": 6.391, "dielectric_dependent_pbe0": 8.959, "dielectric_dependent_pbe0_with_vibrations": 9.114}, "cations": {"Si": {"anions_around": 4.0, "median_bond_angstrom": 1.619}, "Zr": {"anions_around": 5.0, "median_bond_angstrom": 2.015}}, "largest_force_left_ev_angstrom": 0.02, "structure_from_learned_potential": {"lattice_angstrom": [[11.638, 0.0, 0.0], [0.0, 11.638, 0.0], [0.0, 0.0, 11.638]], "sites_fractional": [["O", 0.008, 0.4287, 0.5279], ["Si", 0.3045, 0.5891, 0.4054], ["Si", 0.1226, 0.9158, 0.9383], ["O", 0.5963, 0.0899, 0.2907], ["Si", 0.2885, 0.0784, 0.8307], ["Si", 0.0034, 0.6101, 0.218], ["O", 0.9303, 0.914, 0.2399], ["O", 0.969, 0.8287, 0.6328], ["O", 0.8919, 0.691, 0.2361], ["O", 0.7013, 0.1775, 0.4637], ["O", 0.5695, 0.4095, 0.2637], ["O", 0.6124, 0.5064, 0.5598], ["O", 0.8589, 0.1804, 0.2861], ["Zr", 0.8179, 0.1649, 0.7627], ["O", 0.1085, 0.323, 0.3499], ["Zr", 0.0317, 0.116, 0.3741], ["Si", 0.7954, 0.7553, 0.9377], ["Si", 0.2541, 0.6719, 0.176], ["Si", 0.6277, 0.7694, 0.3626], ["Si", 0.1857, 0.1799, 0.6132], ["O", 0.6556, 0.1267, 0.7855], ["O", 0.2747, 0.7169, 0.4442], ["O", 0.5239, 0.5881, 0.8325], ["O", 0.3223, 0.7917, 0.1857], ["O", 0.6007, 0.977, 0.4991], ["Si", 0.5453, 0.6567, 0.9537], ["Si", 0.3036, 0.7088, 0.942], ["O", 0.1989, 0.0289, 0.9243], ["O", 0.5832, 0.8779, 0.7017], ["Zr", 0.6475, 0.4857, 0.3912], ["O", 0.3999, 0.4903, 0.6746], ["O", 0.2692, 0.6223, 0.0472], ["O", 0.4696, 0.1416, 0.4775], ["O", 0.9202, 0.1982, 0.89], ["O", 0.1175, 0.6881, 0.2002], ["Si", 0.9163, 0.9362, 0.1022], ["O", 0.3297, 0.9219, 0.3645], ["Si", 0.5906, 0.0948, 0.4278], ["Si", 0.5393, 0.8727, 0.5714], ["O", 0.7598, 0.4593, 0.0696], ["O", 0.8773, 0.0149, 0.7186], ["O", 0.1223, 0.3007, 0.9554], ["O", 0.6554, 0.6383, 0.3258], ["Si", 0.8336, 0.1891, 0.1419], ["Si", 0.9662, 0.3125, 0.5902], ["O", 0.4371, 0.7478, 0.9645], ["O", 0.4184, 0.9989, 0.1691], ["O", 0.4779, 0.27, 0.0684], ["O", 0.0452, 0.9314, 0.0523], ["Si", 0.3968, 0.536, 0.8056], ["O", 0.9767, 0.7755, 0.418], ["O", 0.0217, 0.5313, 0.3301], ["O", 0.2173, 0.0889, 0.7109], ["O", 0.5462, 0.5576, 0.0506], ["O", 0.8277, 0.8146, 0.8155], ["Si", 0.4773, 0.4813, 0.5623], ["O", 0.1637, 0.8815, 0.5237], ["Si", 0.8041, 0.2455, 0.4017], ["Si", 0.8846, 0.8046, 0.3164], ["O", 0.3247, 0.2564, 0.3541], ["O", 0.43, 0.5612, 0.4565], ["O", 0.9303, 0.4189, 0.9249], ["Si", 0.2923, 0.8505, 0.4782], ["O", 0.248, 0.3244, 0.1572], ["O", 0.1497, 0.1359, 0.2526], ["O", 0.2978, 0.2568, 0.5838], ["O", 0.8542, 0.3062, 0.6682], ["O", 0.9768, 0.5307, 0.1091], ["O", 0.037, 0.8973, 0.8323], ["O", 0.937, 0.2705, 0.0969], ["Si", 0.0247, 0.8675, 0.5121], ["Zr", 0.6001, 0.4008, 0.1022], ["Si", 0.0879, 0.447, 0.4148], ["O", 0.5936, 0.0164, 0.9992], ["O", 0.3338, 0.1974, 0.8808], ["O", 0.783, 0.379, 0.3851], ["O", 0.1486, 0.1244, 0.4927], ["O", 0.9718, 0.985, 0.4607], ["O", 0.3058, 0.5797, 0.267], ["O", 0.4743, 0.3563, 0.5], ["O", 0.2105, 0.8094, 0.943], ["O", 0.7531, 0.833, 0.3511], ["O", 0.8551, 0.0604, 0.0936], ["Si", 0.213, 0.2596, 0.2712], ["Si", 0.387, 0.2512, 0.477], ["Si", 0.9266, 0.8891, 0.75], ["Zr", 0.5653, 0.9909, 0.8327], ["O", 0.3611, 0.4388, 0.8963], ["O", 0.7026, 0.2292, 0.1201], ["O", 0.3971, 0.8705, 0.5685], ["O", 0.0749, 0.2554, 0.655], ["O", 0.4002, 0.9996, 0.8123], ["O", 0.5851, 0.764, 0.496], ["Si", 0.8755, 0.5101, 0.0147], ["Si", 0.9855, 0.2963, 0.9653], ["O", 0.9246, 0.2276, 0.479], ["O", 0.8552, 0.6316, 0.9489], ["Si", 0.4023, 0.8879, 0.2486], ["O", 0.6572, 0.7403, 0.9452], ["Zr", 0.292, 0.3169, 0.9897], ["Zr", 0.5421, 0.1131, 0.126], ["O", 0.2108, 0.4984, 0.4545], ["O", 0.5268, 0.8288, 0.2848], ["O", 0.3025, 0.6393, 0.8209], ["O", 0.8364, 0.8423, 0.0391]]}, "structure_after_r2scan": {"lattice_angstrom": [[11.228, -0.01, 0.054], [-0.01, 11.933, 0.181], [0.054, 0.181, 11.838]], "sites_fractional": [["O", 0.0046, 0.4268, 0.5301], ["Si", 0.3115, 0.5921, 0.4075], ["Si", 0.1202, 0.9061, 0.9253], ["O", 0.5942, 0.088, 0.2847], ["Si", 0.2977, 0.0767, 0.8415], ["Si", 0.998, 0.6083, 0.2235], ["O", 0.9324, 0.8987, 0.2287], ["O", 0.9447, 0.8448, 0.6223], ["O", 0.8813, 0.685, 0.2397], ["O", 0.6995, 0.1771, 0.4537], ["O", 0.5707, 0.4126, 0.2655], ["O", 0.6258, 0.5107, 0.5607], ["O", 0.867, 0.183, 0.2855], ["Zr", 0.8121, 0.1696, 0.7642], ["O", 0.1113, 0.3323, 0.3548], ["Zr", 0.0466, 0.1246, 0.3815], ["Si", 0.7971, 0.7543, 0.9414], ["Si", 0.2533, 0.675, 0.1776], ["Si", 0.6193, 0.7684, 0.3643], ["Si", 0.1902, 0.1866, 0.6198], ["O", 0.6465, 0.1255, 0.7858], ["O", 0.2916, 0.7145, 0.4538], ["O", 0.5243, 0.5808, 0.8322], ["O", 0.3161, 0.7961, 0.1767], ["O", 0.5984, 0.9808, 0.4918], ["Si", 0.5424, 0.6451, 0.9511], ["Si", 0.295, 0.6959, 0.9413], ["O", 0.2009, 0.0156, 0.9227], ["O", 0.5885, 0.8836, 0.6949], ["Zr", 0.6476, 0.4872, 0.3914], ["O", 0.4014, 0.4932, 0.6734], ["O", 0.2627, 0.6201, 0.0544], ["O", 0.4638, 0.1473, 0.4665], ["O", 0.9079, 0.2141, 0.8907], ["O", 0.1135, 0.6885, 0.2086], ["Si", 0.9083, 0.9315, 0.0979], ["O", 0.3149, 0.9156, 0.3589], ["Si", 0.5876, 0.0955, 0.419], ["Si", 0.5396, 0.8785, 0.5683], ["O", 0.7627, 0.4611, 0.0672], ["O", 0.8723, 0.0209, 0.73], ["O", 0.1285, 0.2884, 0.9505], ["O", 0.6468, 0.6403, 0.3316], ["Si", 0.8388, 0.1849, 0.1442], ["Si", 0.9607, 0.3106, 0.5876], ["O", 0.4326, 0.7355, 0.9575], ["O", 0.4134, 0.9983, 0.168], ["O", 0.4769, 0.2694, 0.077], ["O", 0.0329, 0.9211, 0.032], ["Si", 0.3948, 0.5271, 0.8051], ["O", 0.9672, 0.7756, 0.4173], ["O", 0.0119, 0.5314, 0.3361], ["O", 0.2314, 0.1116, 0.725], ["O", 0.5388, 0.5478, 0.0484], ["O", 0.8281, 0.8186, 0.8213], ["Si", 0.4878, 0.4795, 0.5673], ["O", 0.1565, 0.8694, 0.5245], ["Si", 0.8067, 0.2466, 0.3958], ["Si", 0.8794, 0.7993, 0.3107], ["O", 0.3379, 0.2932, 0.3547], ["O", 0.4385, 0.5477, 0.4537], ["O", 0.9455, 0.4267, 0.933], ["Si", 0.29, 0.8473, 0.4775], ["O", 0.2462, 0.3421, 0.156], ["O", 0.172, 0.1537, 0.2656], ["O", 0.2976, 0.2689, 0.578], ["O", 0.8415, 0.3042, 0.6608], ["O", 0.9809, 0.5303, 0.1178], ["O", 0.0467, 0.8955, 0.8105], ["O", 0.9439, 0.2656, 0.0955], ["Si", 0.014, 0.8689, 0.5039], ["Zr", 0.601, 0.3979, 0.1076], ["Si", 0.0857, 0.451, 0.4182], ["O", 0.5966, 0.0167, 0.9972], ["O", 0.3509, 0.1772, 0.9111], ["O", 0.7857, 0.3775, 0.3806], ["O", 0.154, 0.1204, 0.5089], ["O", 0.9766, 0.9855, 0.4405], ["O", 0.314, 0.5918, 0.2714], ["O", 0.4939, 0.3545, 0.5129], ["O", 0.2019, 0.7962, 0.9352], ["O", 0.7457, 0.8336, 0.3448], ["O", 0.8562, 0.0583, 0.0997], ["Si", 0.2225, 0.2813, 0.2747], ["Si", 0.3949, 0.2636, 0.4763], ["Si", 0.9219, 0.8943, 0.7455], ["Zr", 0.5742, 0.9813, 0.8336], ["O", 0.3648, 0.4219, 0.8876], ["O", 0.7045, 0.2275, 0.1214], ["O", 0.3928, 0.8799, 0.5659], ["O", 0.0698, 0.254, 0.6563], ["O", 0.4054, 0.9935, 0.812], ["O", 0.5801, 0.7695, 0.497], ["Si", 0.8845, 0.5141, 0.0182], ["Si", 0.9872, 0.2986, 0.9652], ["O", 0.9268, 0.2281, 0.4785], ["O", 0.8688, 0.638, 0.9565], ["Si", 0.3929, 0.8874, 0.2454], ["O", 0.6564, 0.7279, 0.9426], ["Zr", 0.2997, 0.3088, 0.9953], ["Zr", 0.5412, 0.1093, 0.1214], ["O", 0.2093, 0.5069, 0.4552], ["O", 0.5168, 0.8262, 0.2861], ["O", 0.2926, 0.6214, 0.8284], ["O", 0.8181, 0.8443, 0.04]]}, "run_times": ["r²SCAN and HSE06 on the channel's crystal in our DFT code (8 atoms): 8 s on 16 vCPUs (Intel Xeon).", "melt, quench and vibrations of the glass with PET-MAD, 6 runs (105 atoms): 2,096 to 2,919 s each on 4 vCPUs (AMD EPYC).", "r²SCAN relaxation of the glass in our DFT code, 6 runs (105 atoms): 147 to 298 s each on 16 vCPUs (AMD EPYC, Intel Xeon).", "levels of the glass in our DFT code, once with HSE06 and twice with dielectric-dependent PBE0, 6 runs (105 atoms): 172 to 448 s each on 16 vCPUs (AMD EPYC, Intel Xeon).", "melt and quench of the insulator on the channel with PET-MAD, 10 runs (285 atoms): 717 to 1,153 s each on 16 vCPUs (AMD EPYC, Intel Xeon).", "r²SCAN relaxation of the stack in our DFT code, 10 runs (381 atoms): 196 to 439 s each on 16 vCPUs (Intel Xeon)."]}